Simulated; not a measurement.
{"formula": "CaMg2Cu4", "space_group": "I4/mmm", "property": "orbital make-up of the electronic states", "method": {"name": "r²SCAN, with Löwdin's projections of the states", "program": "our DFT code", "known_error": "In our tests on 61 crystals, our DFT code and VASP agreed within 0.05 eV on a centre and 1 point on a share nine times in ten, but another choice of orbitals often changes a share by 10 to 60% of itself, and typically moves a centre by 0.1 eV, or by 0.3 for an early metal's d and 0.7 for a metal's p."}, "notes": ["Our DFT code projects the states on free atoms' orbitals, made orthogonal by Löwdin's method, and our own script averages over energy, so counts and shares are approximate.", "A shell's centre is the mean energy of the middle 80% of its filled states, over all its element's atoms, and its marks are the means around their 10% and 90% points. Its count includes its share of the bonds, so a formally empty shell has one too.", "Energies are from the Fermi level, and states are counted down to −12 eV. A shell may have gaps between its marks, so its centre is a mean and needn't be a level. Weight in a distant band can pull a mark far out, and the centre too.", "Densities of states are of both spins, and are converged to about 5%, except beside narrow peaks and in dips. Those at the Fermi level are averaged over about 0.1 eV, so beside a steep edge they take in its tail.", "The empty d shell of Ca is projected on for the shares, and not for the counts.", "The d shell of Ca is wide enough to take in part of the neighbours' states, so its weight at the Fermi level can be too high."], "caution": "Some of these results are doubtful; see the notes after them.", "values": {"filled_shells": {"Cu 3d": {"electrons_per_atom": 9.9, "centre_eV": -2.98, "lower_mark_eV": -3.8, "upper_mark_eV": -2.2}}, "states_at_the_fermi_level_per_eV_per_atom": 0.35, "mean_states_per_eV_per_atom_in_ranges_from_the_fermi_level": {"−1.5 to 0 eV": 0.34, "−0.3 to 0 eV": 0.31, "0 to 0.3 eV": 0.41, "0 to 1.5 eV": 0.37}, "shares_at_the_fermi_level_percent": {"Ca 3d": 18, "Cu 3d": 10, "the rest": 72}, "states_at_the_fermi_level_per_eV_per_atom_of_its_element": {"Ca 3d": 0.44, "Cu 3d": 0.062}}, "structure": {"cell": {"a": 6.599, "c": 5.407}, "sites": [["Ca", "2a", 0, 0, 0], ["Mg", "4d", 0, 0.5, 0.25], ["Cu", "8h", 0.3159, 0.3159, 0]], "relaxed_in": "r²SCAN", "starting_structure": "a calculated one from the Alexandria database"}, "ground_state": {"method": "r²SCAN", "program": "our DFT code", "energy_above_hull_meV_per_atom": 71, "magnetic_order": "none"}, "notes_on_the_results": {"notes": ["Within 1.5 eV of the Fermi level the density of states, per eV and atom and averaged over about 0.1 eV, is highest (0.46) at +0.35 eV. Within 1.5 eV of the Fermi level it is lowest (0.19) at the upper end of that range.", "The rest of the states lies in shells that aren't named, such as most elements' outer s, or in no orbital, as between the atoms. At the Fermi level it is so large that the named shells are a poor description. Most metals' empty p shells aren't projected on, so their neighbours' counts and shares take in part of that weight.", "The remaining notes are on the crystal's structure and ground state.", "Another structure of this formula, one from Alexandria in space group I4/mcm, lies 20 meV per atom below the crystal."]}, "run_times": {"this_property": ["Our DFT code, r²SCAN single point with density of states, 2 runs (7 atoms, 9×9×9 k-mesh, 16×16×16 k-mesh for the density of states): 14 to 19 s each on 16 vCPUs (Intel Xeon).", "Of these, the runs added for the analysis of the shells (methods run: r²SCAN) used 3.7 vCPU-minutes.", "Of these, the runs added for the analysis of the Fermi level (methods run: r²SCAN) used 5.1 vCPU-minutes.", "A calculation may also rest on runs that weren't added for it."]}}